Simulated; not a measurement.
{"formula": "Ta5Al3", "space_group": "C2/m", "property": "optical response and colour of a metal", "method": {"name": "r²SCAN", "program": "dft", "known_error": "In our tests on 21 metals, its reflectance near 633 nm missed the measured one by 4 percentage points in the median, but by 19 to 28 in copper, TiN and AuAl₂, and in an earlier test by 38 in VN."}, "notes": ["The spectrum is that of independent particles, without local fields or spin–orbit coupling. The free electrons' damping isn't calculated, but taken as 0.1 eV. The transitions between bands are smeared by 0.1 eV, and their lifetimes, which would smooth peaks and dips, are left out.", "A reflectance is a flat surface's at normal incidence, and the colour is that of its mirror reflection in daylight. They and ε are means over polarisations. The film is free-standing and has that mean ε, and the sunlight is AM1.5G. The sphere is far smaller than the wavelength, and a value for a range is a mean over photon energy.", "The lowest plasmon is taken as the first energy at which ε₁ rises through zero with an ε₂ under 2, or under 5 if that zero is sharp. The strongest peak of energy loss can lie far higher. Over 8 eV ε₁ often grazes zero, so the plasmon can be many eV wide, and another zero could have counted. Its energy hasn't been tested against measurement."], "caution": "The crystal's structure or ground state is in some doubt; see the notes after the results.", "structure": {"cell": {"a": 5.099, "b": 14.582, "c": 7.717, "beta": 109.13}, "sites": [["Ta", "4i", 0.2494, 0, 0.4988], ["Ta", "8j", 0.1012, 0.3236, 0.7029], ["Ta", "8j", 0.1725, 0.1014, 0.8529], ["Al", "4g", 0, 0.2508, 0], ["Al", "4h", 0, 0.166, 0.5], ["Al", "4i", 0.3398, 0, 0.168]], "relaxed_in": "r²SCAN", "starting_structure": "a calculated one from the Alexandria database"}, "values": {"unscreened_plasma_energy_of_free_electrons_eV": 2.72, "least_unscreened_plasma_energy_over_polarisations_eV": 2.22, "polarisation_of_plasmon_and_onset": "in the direction in which the crystal conducts best", "lowest_plasmon_eV": 20.38, "interband_onset_eV": null, "reflectance_percent": {"450 nm": 52, "550 nm": 53, "633 nm": 53, "650 nm": 53}, "permittivity_at_633_nm": {"ε1": 4.8, "ε2": 23}, "interband_ε2": {"0.5 eV": 80, "0.75 eV": 45, "1 eV": 32, "1.25 eV": 28, "1.5 eV": 27, "2 eV": 22, "3 eV": 19, "5 eV": 8.8}, "colour_CIELAB": {"L*": 78, "a*": 1, "b*": 0, "C*": 1}, "sunlight_absorbed_by_an_opaque_piece_percent": 44, "daylight_through_a_10_nm_film_percent": 20, "width_of_hyperbolic_range_eV": 0.0, "absorption_of_a_small_sphere_in_water_um2_per_um3": {"400 to 700 nm": 12, "700 to 1350 nm": 4.9}, "mean_interband_ε2_from_800_to_2500_nm": 39}, "ground_state": {"method": "r²SCAN", "program": "dft", "energy_above_hull_meV_per_atom": 44, "magnetic_order": "none"}, "notes_on_the_results": {"notes": ["The free electrons' plasma energy is 2.72 eV (3.5 along a, 2.2 along b and 2.2 perpendicular to the ab plane). The plasmon is given for light polarised in the direction in which the crystal conducts best. That polarisation's ε₁ first rises through zero at 1.18 eV, but with an ε₂ of 27 that is too damped to count as a plasmon. The lowest zero that is sharp, or has little loss, is the plasmon at 20.38 eV.", "For light polarised in the direction in which the crystal conducts best, the ε₂ of the transitions between bands is already over 1 at 0.3 eV, the lowest energy that is looked at, so no onset is given. A clear window, in which it stays under 1 just above the plasmon, is looked for only where the plasmon lies under 5 eV.", "The absorption of a small sphere of it in water has no strong, clear peak between 0.5 and 5 eV, but rises to 51 μm² per μm³ by 5 eV. The sphere's plasmon needs ε₁ near −3.5 and a small ε₂.", "From 4.74 eV to 5.22 eV, ε₁ is negative for one polarisation and positive for another, and that is the widest of several such stretches. But to count as hyperbolic it has to be larger in size than ε₂ in both, and no such range is 0.05 eV wide. Within that stretch it comes nearest at 5.04 eV, where ε is −1.4 + 8.5i along a and 1.1 + 9.3i along b.", "The remaining notes are on the crystal's structure and ground state.", "The crystal's structure is within 0.1 Å of space group I4/mcm.", "Learned potentials relaxed some other structures of this formula and put them higher, and DFT didn't calculate them, so one may still be lower."]}, "run_times": {"this_property": ["r²SCAN single point with independent-particle optics (16 atoms, 225 k-points, 131 empty bands): 21 min on 16 vCPUs (AMD EPYC)."]}}